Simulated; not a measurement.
{"formula": "TiSeS", "space_group": "R3m", "property": "plasma frequency and Fermi velocity", "method": {"name": "r²SCAN+rVV10", "program": "The DFT code and BoltzTraP2 26.3.1", "known_error": "In our tests on 28 metals, its plasma frequencies missed the measured ones by 13% in the median and were mostly too high, most of all in the magnets Fe and FeSn, at 1.7 and 2.6 times the measured."}, "notes": ["BoltzTraP2 interpolated the bands from 826 irreducible k-points. The sums over the Fermi surface are at 300 K, without spin–orbit coupling. The plasma frequency is Drude's, unscreened. All electrons are taken to have one mean free path λ, which isn't calculated. Correlations that make electrons heavier are left out."], "caution": "Some of these results are doubtful; see the notes after them.", "structure": {"cell": {"a": 3.476, "c": 18.347}, "sites": [["Ti", "3a", 0, 0, 0], ["Se", "3a", 0, 0, 0.2465], ["S", "3a", 0, 0, 0.7393]], "relaxed_in": "r²SCAN+rVV10", "starting_structure": "a calculated one from the Open Quantum Materials Database"}, "values": {"plasma_frequency_eV": 1.35, "rms_fermi_velocity_1e5_m_per_s": 3.31, "resistivity_times_mean_free_path_1e-16_ohm_m2": 103, "lowest_plasma_frequency_eV": 0.45, "highest_plasma_frequency_eV": 1.62, "resistivity_times_mean_free_path_along_best_axis_1e-16_ohm_m2": 74.9, "resistivity_times_mean_free_path_along_worst_axis_1e-16_ohm_m2": 434}, "ground_state": {"method": "r²SCAN+rVV10", "program": "dft", "energy_above_hull_meV_per_atom": 9, "magnetic_order": "none"}, "notes_on_the_results": {"notes": ["The plasma frequency is 1.62 eV in the ab plane and 0.45 along c, with a root mean square of 1.35. On their own k-mesh, these sums have 0.14 states per eV and atom at the Fermi level.", "The resistivity times λ is 74.9 × 10⁻¹⁶ Ω m² in the ab plane and 434 along c, with a harmonic mean of 103.", "In this method it has few carriers, whose number rests on a slight overlap of the bands, so these figures are only rough.", "The remaining notes are on the crystal's structure and ground state.", "The crystal lies 9 meV per atom above another structure of this formula, one from the Materials Project in space group P3m1."]}, "run_times": {"this_property": ["r²SCAN+rVV10 single point with band energies, 4 runs (3 atoms, 864 k-points): from 9 s (bands at 132 k-points) to 15 s (bands at 320 k-points) on 4 vCPUs (AMD EPYC), summing to 46 s.", "r²SCAN+rVV10 single point with band energies (3 atoms, 864 k-points, bands at 826 k-points): 9 s on 16 vCPUs (AMD EPYC).", "BoltzTraP2, band interpolation and Boltzmann transport, 3 runs (3 atoms, 4 bands): from 4 s (132 irreducible k-points) to 8 s (826 irreducible k-points) on 4 vCPUs (AMD EPYC), summing to 17 s.", "Together these used 6.6 vCPU-minutes."]}}